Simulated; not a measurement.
{"formula": "ScZnGe", "space_group": "P6_3/mmc", "property": "phonon-limited electrical resistivity", "method": {"name": "Harmonic phonons and their coupling to the electrons by linear response in r²SCAN, without spin–orbit coupling, and then the Boltzmann equation, whose result our own script scales to the converged plasma energy", "program": "dft", "known_error": "In our tests it gave 0.35 to 1.6 times the measured resistivities of 37 compounds, and typically 0.85 times."}, "notes": ["The mesh of phonons stands for a supercell 12 Å wide. The electrons' smearing of 0.4 eV, with which the phonons were calculated, can hide a weak charge-density wave. For the sums over the Fermi surface, the phonons and their coupling were interpolated onto a much denser mesh.", "The resistivity that is given without an axis is the inverse of the conductivity's mean over directions, the mean free path is a mean too, and the plasma energy a root mean square.", "The wire is a square one along the best of three directions at right angles, whose walls scatter every electron diffusely. Wires in other directions may differ: in our two tests on cubic metals, they gave up to 7% more in NiAl, and about twice as much in ReO₃.", "In our tests on 20 superconductors, λ in r²SCAN was typically 1.5 times the value inferred from experiment."], "caution": "Some of these results are doubtful; see the notes after them.", "structure": {"cell": {"a": 4.103, "c": 14.551}, "sites": [["Sc", "2a", 0, 0, 0], ["Sc", "2b", 0, 0, 0.25], ["Zn", "4f", "1/3", "2/3", 0.1531], ["Ge", "4f", "1/3", "2/3", 0.6108]], "relaxed_in": "r²SCAN", "starting_structure": "a calculated one, made by putting other elements into a structure from the Materials Project or the Crystallography Open Database and relaxing it with the learned potential PET-OMat"}, "values": {"resistivity_300K_microohm_cm": 32, "resistivity_by_axis_300K_microohm_cm": {"a": 26, "c": 59}, "resistivity_rise_300K_percent_per_K": 0.37, "resistivity_77K_microohm_cm": 4.6, "resistivity_of_8nm_wire_along_best_of_three_axes_300K_microohm_cm": 57, "current_weighted_mean_free_path_300K_nm": 13, "drude_lifetime_300K_fs": 25, "electronic_thermal_conductivity_by_wiedemann_franz_300K_W_per_m_K": 23, "plasma_energy_eV": 2.5, "plasma_energy_by_axis_eV": {"a": 2.7, "c": 1.9}, "root_mean_square_fermi_speed_1e6_m_per_s": 0.5, "states_of_both_spins_at_fermi_level_per_eV_per_atom": 0.17, "electron_phonon_coupling_lambda": 0.17, "transport_electron_phonon_coupling": 0.17, "phonon_energy_below_which_half_of_the_transport_coupling_lies_meV": 19, "phonon_energy_below_which_half_of_the_resistivity_at_77K_lies_meV": 14}, "ground_state": {"method": "r²SCAN", "program": "dft", "energy_above_hull_meV_per_atom": 0, "magnetic_order": "none"}, "notes_on_the_results": {"notes": ["In μΩ cm, the resistivity is 1207 times the transport coupling, λ_tr, over the square of the plasma energy in eV, times 0.95 for how fully 300 K excites the phonons, and times 1.01 for the rest: the current favours the states that scatter least, and the bands change within kT of the Fermi level. The rise with temperature and the value at 77 K are by Ziman's formula, which at 77 K lay 10 to 80% above the full Boltzmann equation in our tests.", "The mean free path isn't scaled to the converged plasma energy, and its convergence with the mesh for the Fermi surface wasn't checked. With an eighth of the points on the mesh for the Fermi surface, the resistivity comes out 2% lower, and changes by up to 2% along single directions, and the wire's differs by 1%. The full mesh's density of states is within 3% of the converged one. The phonons' own mesh wasn't refined. The phonons were calculated directly at none of the wavevectors that would double the primitive cell, so an instability there could be missed."]}, "run_times": {"this_property": ["r²SCAN single point, 2 runs (12 atoms): 10 s (72 k-points) and 27 s (576 k-points) on 4 vCPUs (Intel Xeon).", "r²SCAN relaxation (12 atoms, 243 k-points, 2 steps): 5 s on 16 vCPUs (Intel Xeon).", "r²SCAN DFPT electron–phonon coupling with its ground state, Boltzmann resistivity and Eliashberg equations (12 atoms, 243 k-points, 9-point q-mesh, 4,608-point fine k- and q-mesh): 34 min on 60 vCPUs (Intel Xeon).", "Together these used 34 vCPU-hours."]}}